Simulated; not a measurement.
{"formula": "SrY4Mg5", "space_group": "P4/mmm", "property": "magnetic ground state among collinear orders", "method": {"name": "r²SCAN", "program": "dft", "known_error": "On metals with no moment on V to Ni or in an f shell in our tests, it told rightly whether a magnet has a net moment or is an antiferromagnet in 4 of 7, gave moments to 7 of 18 that have no magnetic order, and made weak magnets' moments several times too large. Its competing phases and elements may have used one too. Put on one zero, their energies agreed within 0.13 meV per atom in nine of ten, but about one magnetic run in fifty ended in another state."}, "notes": ["The moments are spins alone, and a site's is that within a sphere whose radius is about 0.4 of its atom's shortest bond.", "A label such as Y1 counts that element's sites, in the structure's order."], "caution": "Some of these results are doubtful; see the notes after them.", "structure": {"cell": {"a": 3.864, "c": 19.654}, "sites": [["Sr", "1a", 0, 0, 0], ["Y", "2g", 0, 0, 0.2136], ["Y", "2g", 0, 0, 0.4043], ["Mg", "1d", 0.5, 0.5, 0.5], ["Mg", "2h", 0.5, 0.5, 0.1196], ["Mg", "2h", 0.5, 0.5, 0.3085]], "relaxed_in": "r²SCAN", "starting_structure": "a calculated one from the Alexandria database"}, "values": {"magnetic_order": "ferrimagnetic", "kind_of_order_is_decided_in_this_method": false, "net_moment_μB_per_formula_unit": 0.31, "magnetisation_T": 0.012, "site_moments_μB": {"Y1": 0.13, "Y2": -0.07}, "spin_polarisation_at_fermi_level_percent": -4, "list_of_orders": [{"order": "weak moments", "energy_meV_per_magnetic_atom": 0}, {"order": "no moments", "energy_meV_per_magnetic_atom": 3.7}]}, "ground_state": {"method": "r²SCAN", "program": "dft", "energy_above_hull_meV_per_atom": 14}, "notes_on_the_results": {"notes": ["By their coarse meshes of k-points, the list's energies can be several meV off.", "The polarisation is averaged over about 0.1 eV, and is negative since it favours the minority spin.", "The magnetic order is undecided, since a rougher run with opposed spins, which are slight within the atomic spheres, ended near or below parallel spins and wasn't followed up. The values are for the lowest of the other states. Spins are opposed in all of the Y1–Y2 pairs at 3.75 Å and in none of the Y2–Y2 pairs at 3.76 Å. DFT often gives a metal weak moments that the real one lacks, so this one's may not be real.", "No state is clearly lower than this one, of those found from eight collinear starts. The list's distances and energies, per Y, are from rougher runs with fewer k-points, on the structure relaxed from parallel spins. With the full k-points, and relaxed only where that promised a gain, the best other state whose large spins aren't parallel lies 4.8 meV per Y higher. One rougher run, whose opposed spins are slight within the atomic spheres, ended 0.5 meV per Y above parallel spins, and isn't counted among the other states. So their lead may be smaller."]}}